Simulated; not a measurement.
{"formula": "RbCu2SnCl8", "space_group": "P-1", "property": "effective masses", "method": {"name": "r²SCAN+rVV10 without spin–orbit coupling or phonons, as the bare bands' conductivity masses, averaged over each edge's carriers at 300 K", "program": "The DFT code and BoltzTraP2 26.3.1"}, "notes": ["A carrier's mass is the harmonic mean over directions.", "The distance to the next band is the least at one k-point, among the states within 0.1 eV of the edge.", "The moments are held in their order, which a real crystal may have lost at 300 K. Another order, even of nearly the same energy, can halve or double a heavy mass.", "Values are capped at 50 mₑ. A heavier mass is only rough, and the interpolation's noise can make it far too light.", "The remaining notes are on the crystal's structure and ground state.", "r²SCAN binds monovalent Cu in halides too weakly against divalent Cu and the metal, by 0.3 to 0.5 eV for each Cu atom in our tests against measurement. So it makes the real CuCl, CuBr and CuI unstable, and halides with less Cu too stable.", "Without a U, the gap in r²SCAN+rVV10 of a compound with moments on an open d shell can be several times too narrow.", "r²SCAN+rVV10 can choose the wrong magnetic order, or give one to a crystal that really has none."], "caution": "Some of these results are doubtful; see the notes after them.", "values": {"electron_mass_mₑ": 13, "electron_masses_by_direction_mₑ": {"along b": 5.4, "at 4° from the normal to the bc plane": 33, "at 5° from the normal to the ab plane": "over 50"}, "electron_density_of_states_mass_mₑ": 9.6, "effective_density_of_conduction_states_at_300_K_per_cm3": 7.4e+20, "distance_to_the_next_conduction_band_of_its_spin_eV": 1.43, "hole_mass_mₑ": 5.8, "hole_masses_by_direction_mₑ": {"at 22° from [10−1]": 2.6, "at 5° from [101]": 7.5, "normal to the ac plane": "over 50"}, "hole_density_of_states_mass_mₑ": 5.2, "effective_density_of_valence_states_at_300_K_per_cm3": 3e+20, "distance_to_the_next_valence_band_of_its_spin_eV": 0.26}, "structure": {"cell": {"a": 6.093, "b": 6.572, "c": 8.258, "alpha": 74.99, "beta": 80.45, "gamma": 86.7}, "sites": [["Rb", "1a", 0, 0, 0], ["Cu", "2i", 0.483, 0.5207, 0.8166], ["Sn", "1g", 0, 0.5, 0.5], ["Cl", "2i", 0.091, 0.5208, 0.7804], ["Cl", "2i", 0.1738, 0.8305, 0.3656], ["Cl", "2i", 0.355, 0.3066, 0.4446], ["Cl", "2i", 0.4853, 0.238, 0.0321]], "relaxed_in": "r²SCAN+rVV10", "starting_structure": "a calculated one from the Alexandria database"}, "ground_state": {"method": "r²SCAN+rVV10", "program": "dft", "energy_above_hull_meV_per_atom": 35, "magnetic_order": "antiferromagnetic"}, "notes_on_the_results": {"notes": ["Electrons: 5.42 mₑ along b, 33.1 at 4° from the normal to the bc plane and 67 at 5° from the normal to the ab plane, with a harmonic mean of 13.1. Their density-of-states mass, with all bands and valleys, is 9.56 mₑ. At the edge's own wavevector, the next band of its spin lies 1.58 eV higher. Among the states within 0.1 eV of the edge, that vertical distance falls to about 1.43 eV.", "Holes: 2.59 mₑ at 22° from [10−1], 7.54 at 5° from [101] and 4800 normal to the ac plane, with a harmonic mean of 5.77. Their density-of-states mass, with all bands and valleys, is 5.19 mₑ. At the edge's own wavevector, the next band of its spin lies 0.37 eV lower. Among the states within 0.1 eV of the edge, that vertical distance falls to about 0.26 eV.", "The gap of these bands, 0.40 eV, is well under HSE06's, 1.01, but HSE06 can overstate the gaps of such compounds, so either may be the nearer.", "The magnetic cell is twice as large as the crystal's primitive cell. That folds the bands, so the next band can be the same one, brought from another wavevector."], "on_the_method": {"known_error": "We have no test on magnets or on bands as narrow as its electrons' and holes', whose masses depend strongly on the functional, and whose real carriers often hop as small polarons."}}, "run_times": {"this_property": ["r²SCAN+rVV10 single point with band energies, 5 runs (24 atoms, 72 k-points, spin-polarised): from 44 s (bands at 1 k-point) to 3.5 min (bands at 320 k-points) on 16 vCPUs (Intel Xeon), summing to 11 min.", "BoltzTraP2, band interpolation and Boltzmann transport (24 atoms, 8 bands, 308 irreducible k-points): 2 s on 4 vCPUs (AMD EPYC).", "Together these used 2.8 vCPU-hours."]}}